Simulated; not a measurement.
{"formula": "HfTi4Ta3N8", "space_group": "R-3m", "property": "Bader charges", "method": {"name": "r²SCAN, with Bader's analysis of the density", "program": "our DFT code", "known_error": "In our tests on over 100 crystals, our DFT code's and VASP's mean charges of an element differed by 0.01 e in the median, and by about 0.3 e at most, in perchlorates, where our DFT code's match a calculation with all the electrons."}, "notes": ["A Bader charge is not an oxidation state: in a salt it's usually smaller, and in an alloy it also counts how the atoms share the space.", "Our own script averages the atoms' charges, and gives any maximum of the density on a bond between two like atoms of a non-metal or metalloid to those atoms.", "Electrons between the atoms, as in an electride, count as an atom's unless the density has a maximum there.", "The values leave out spin–orbit coupling."], "values": {"mean_charges_e": {"Hf": 2.08, "Ti": 1.79, "Ta": 1.99, "N": -1.9}, "mean_basin_volumes_Å3": {"Hf": 10.3, "Ti": 7.9, "Ta": 10.9, "N": 11.0}}, "structure": {"cell": {"a": 6.129, "c": 15.043}, "sites": [["Hf", "3a", 0, 0, 0], ["Ti", "3b", 0, 0, 0.5], ["Ti", "9d", 0.5, 0, 0.5], ["Ta", "9e", 0.5, 0, 0], ["N", "6c", 0, 0, 0.2473], ["N", "18h", 0.1655, 0.8345, 0.5803]], "relaxed_in": "r²SCAN", "starting_structure": "a calculated one from the Alexandria database"}, "ground_state": {"method": "r²SCAN", "program": "our DFT code", "energy_above_hull_meV_per_atom": 130, "magnetic_order": "none"}, "run_times": {"this_property": ["Our DFT code, r²SCAN single point with Bader charges (16 atoms, 11×11×11 k-mesh): 23 s on 16 vCPUs (Intel Xeon)."]}}